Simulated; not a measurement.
{"series": "AlH(CH3)2* + TiBr4* → AlH(CH3)2Br* + TiBr3*, on the clean faces of conductors", "what_changes": "the face", "about": "These values are gathered from the members' own records, and the series may have further members that aren't given here. A pair of members is compared in the methods that have both. The methods disagree on it if two put it in opposite orders, each by more than any stated margin, and it's otherwise too close to tell if one is within that margin. Signs are counted likewise. A percentage is null where the mean size is within the margin. Agreement between methods doesn't show that they're right.", "quantities": [{"quantity": "the reaction's energy, in eV", "methods_and_checks": ["Plane-wave PAW DFT. rev-vdW-DF2 made the structures and vibrations, from starts that learned potentials proposed, and r²SCAN+rVV10, optB88-vdW and RPBE are single points on those structures. optB88-vdW is close kin to rev-vdW-DF2, so their agreement shows little, and RPBE has no dispersion, so it binds large fragments too weakly. A star marks what is adsorbed. Each fragment is alone in its cell on a clean face, where a film that grows is crowded and rough. Energies are electronic, with no zero-point energy unless they say so. Against 9 binding energies of H, O and small molecules on Ru, Rh and Ir, derived from measurements, the mean absolute error was 0.33 eV (29% of the mean size) in rev-vdW-DF2, 0.49 (43%) in r²SCAN+rVV10, 0.33 (29%) in optB88-vdW and 0.29 (25%) in RPBE. In rev-vdW-DF2, all of them were too strong. RPBE's error is mostly that of NH₃ and two alkanes, which it binds too weakly or not at all. In rev-vdW-DF2, 7 differences between them of over 0.2 eV (0.61 on average) were 25% off, and 100% had the right sign. So rev-vdW-DF2 missed our pass mark (0.2 eV and 25%, with differences under 50% off and 85% right in sign). Trends between faces are barely tested. No measured case had a halogen, a precursor or a large ligand, or was on Mo or a compound. In all 26 whole reactions that were checked against tabulated enthalpies (of metal halides, carbonyls and RuO₄), all four methods put the way from the gaseous precursor to the film too far uphill, by a mean 1.6 to 1.9 eV a molecule (47% to 57% of the mean size). Their spread doesn't show this error, and how it's shared among the steps is unknown."], "members": [{"member": "Al₃Ti(110)", "note": "TiBr4* has a moment in r²SCAN+rVV10 that differs from rev-vdW-DF2's by over 2 μB, so that energy may include the slab's own magnetism. TiBr4* had the program's warning on its electronic state: unconfirmed state. TiBr3* has a moment in r²SCAN+rVV10 that differs from rev-vdW-DF2's by over 2 μB, so that energy may include the slab's own magnetism. TiBr3* had the program's warning on its electronic state: unconfirmed state.", "rev-vdW-DF2": 0.13, "r²SCAN+rVV10": 0.08, "optB88-vdW": 0.13, "RPBE": 0.14}, {"member": "γ-TiAl(110)", "note": "AlH(CH3)2Br* is 0.21 eV higher in rev-vdW-DF2 in the lowest pose found with no bond past the usual limit. TiBr3* has a moment, but r²SCAN+rVV10 would make the whole slab a magnet. So that method ran without spin, and its energy includes rev-vdW-DF2's change with spin, of -0.00 eV. TiBr3* has a moment in RPBE that differs from rev-vdW-DF2's by over 2 μB, so that energy may include the slab's own magnetism.", "rev-vdW-DF2": 0.22, "r²SCAN+rVV10": 0.18, "optB88-vdW": 0.23, "RPBE": 0.15}], "agreement": {"margin": 0.05, "all methods but RPBE": {"on_each_member's_sign": {"agree": 2, "disagree": 0}, "on_each_pair's_order": {"agree": 1, "disagree": 0}}, "all methods": {"on_each_member's_sign": {"agree": 2, "disagree": 0}, "on_each_pair's_order": {"agree": 0, "disagree": 0, "too_close_to_tell": 1}}, "r²SCAN+rVV10 against rev-vdW-DF2": {"on_each_member's_sign": {"agree": 2, "disagree": 0}, "on_each_pair's_order": {"agree": 1, "disagree": 0}, "mean_difference": -0.045, "mean_absolute_difference_as_percent_of_the_mean_size": 25.7, "mean_absolute_difference_in_changes_between_members_as_percent_of_their_mean_size": 11.1}, "optB88-vdW against rev-vdW-DF2": {"on_each_member's_sign": {"agree": 2, "disagree": 0}, "on_each_pair's_order": {"agree": 1, "disagree": 0}, "mean_difference": 0.005, "mean_absolute_difference_as_percent_of_the_mean_size": 2.9, "mean_absolute_difference_in_changes_between_members_as_percent_of_their_mean_size": 11.1}, "RPBE against rev-vdW-DF2": {"on_each_member's_sign": {"agree": 2, "disagree": 0}, "on_each_pair's_order": {"agree": 0, "disagree": 0, "too_close_to_tell": 1}, "mean_difference": -0.03, "mean_absolute_difference_as_percent_of_the_mean_size": 22.9, "mean_absolute_difference_in_changes_between_members_as_percent_of_their_mean_size": 88.9}}}, {"quantity": "the barrier, as the rise from the reactants to the highest of them, the top and the products, in eV", "methods_and_checks": ["Plane-wave PAW DFT. rev-vdW-DF2 made the structures and vibrations, from starts that learned potentials proposed, and r²SCAN+rVV10, optB88-vdW and RPBE are single points on those structures. optB88-vdW is close kin to rev-vdW-DF2, so their agreement shows little, and RPBE has no dispersion, so it binds large fragments too weakly. A star marks what is adsorbed. Each fragment is alone in its cell on a clean face, where a film that grows is crowded and rough. Energies are electronic, with no zero-point energy unless they say so. Against 15 barriers of small molecules on Ru, Rh, Ir and NiAl, derived from measurements (three are those of functionals that match molecular beams, one of them RPBE), the mean absolute error was 0.41 eV (46% of the mean size) in rev-vdW-DF2, 0.50 (55%) in r²SCAN+rVV10, 0.35 (39%) in optB88-vdW and 0.16 (18%) in RPBE. On average rev-vdW-DF2 put the 7 from the gas 0.56 eV (77%) too low, the 5 splittings on the surface 0.29 eV (31%) too low and the 3 recombinations 0.28 eV (22%) too high. In rev-vdW-DF2, 29 differences between them of over 0.2 eV (0.87 on average) were 58% off, and 86% had the right sign. So rev-vdW-DF2 missed our pass mark (0.2 eV and 25%, with differences under 50% off and 85% right in sign). RPBE met it. Trends between faces are barely tested. No measured case had a halogen, a precursor or a large ligand, or was on Mo or a silicide. In all 26 whole reactions that were checked against tabulated enthalpies (of metal halides, carbonyls and RuO₄), all four methods put the way from the gaseous precursor to the film too far uphill, by a mean 1.6 to 1.9 eV a molecule (47% to 57% of the mean size). Their spread doesn't show this error, and how it's shared among the steps is unknown."], "members": [{"member": "Al₃Ti(110)", "note": "TiBr4* has a moment in r²SCAN+rVV10 that differs from rev-vdW-DF2's by over 2 μB, so that energy may include the slab's own magnetism. TiBr4* had the program's warning on its electronic state: unconfirmed state. TiBr3* has a moment in r²SCAN+rVV10 that differs from rev-vdW-DF2's by over 2 μB, so that energy may include the slab's own magnetism. TiBr3* had the program's warning on its electronic state: unconfirmed state. The top has a moment in r²SCAN+rVV10 that differs from rev-vdW-DF2's by over 2 μB, so that energy may include the slab's own magnetism.", "rev-vdW-DF2": 0.29, "r²SCAN+rVV10": 0.33, "optB88-vdW": 0.26, "RPBE": 0.44}, {"member": "γ-TiAl(110)", "note": "AlH(CH3)2Br* is 0.21 eV higher in rev-vdW-DF2 in the lowest pose found with no bond past the usual limit. TiBr3* has a moment, but r²SCAN+rVV10 would make the whole slab a magnet. So that method ran without spin, and its energy includes rev-vdW-DF2's change with spin, of -0.00 eV. TiBr3* has a moment in RPBE that differs from rev-vdW-DF2's by over 2 μB, so that energy may include the slab's own magnetism. The top has a moment, but r²SCAN+rVV10 would make the whole slab a magnet. So that method ran without spin, and its energy includes rev-vdW-DF2's change with spin, of -0.00 eV. The top has a moment in RPBE that differs from rev-vdW-DF2's by over 2 μB, so that energy may include the slab's own magnetism. ", "rev-vdW-DF2": 1.38, "r²SCAN+rVV10": 1.54, "optB88-vdW": 1.23, "RPBE": 1.34}], "agreement": {"margin": 0.05, "all methods but RPBE": {"on_each_member's_sign": {"agree": 2, "disagree": 0}, "on_each_pair's_order": {"agree": 1, "disagree": 0}}, "all methods": {"on_each_member's_sign": {"agree": 2, "disagree": 0}, "on_each_pair's_order": {"agree": 1, "disagree": 0}}, "r²SCAN+rVV10 against rev-vdW-DF2": {"on_each_member's_sign": {"agree": 2, "disagree": 0}, "on_each_pair's_order": {"agree": 1, "disagree": 0}, "mean_difference": 0.1, "mean_absolute_difference_as_percent_of_the_mean_size": 12.0, "mean_absolute_difference_in_changes_between_members_as_percent_of_their_mean_size": 11.0}, "optB88-vdW against rev-vdW-DF2": {"on_each_member's_sign": {"agree": 2, "disagree": 0}, "on_each_pair's_order": {"agree": 1, "disagree": 0}, "mean_difference": -0.09, "mean_absolute_difference_as_percent_of_the_mean_size": 10.8, "mean_absolute_difference_in_changes_between_members_as_percent_of_their_mean_size": 11.0}, "RPBE against rev-vdW-DF2": {"on_each_member's_sign": {"agree": 2, "disagree": 0}, "on_each_pair's_order": {"agree": 1, "disagree": 0}, "mean_difference": 0.055, "mean_absolute_difference_as_percent_of_the_mean_size": 11.4, "mean_absolute_difference_in_changes_between_members_as_percent_of_their_mean_size": 17.4}}}]}